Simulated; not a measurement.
{"formula": "Y3AlO6", "space_group": "R-3", "property": "large polarons", "method": {"name": "r²SCAN, by Fröhlich's model and Feynman's solution of it, from the band masses, the Born charges and the vibrations at Γ", "program": "dft", "known_error": "In our tests on six simple semiconductors and halides, the electrons' coupling lay within 20% of the value that follows from measurements in five (listed by Devreese, arXiv:cond-mat/0004497) and was half of it in CuCl (whose measured phonon we took from memory), and holes, edges of d or f bands and compounds of Pb, Bi or Po weren't tested."}, "notes": ["Masses are in electron masses, at the polar phonons' energy from each band edge, and α is the Fröhlich coupling. The model leaves out short-range forces, which can trap a carrier whatever its α.", "Here k is in the reciprocal vectors of the cell that is given.", "The remaining notes are on the crystal's structure and ground state.", "The gap in r²SCAN is typically 20 to 30% too narrow, by our tests."], "structure": {"cell": {"a": 9.245, "c": 10.577}, "sites": [["Y", "18f", 0.0419, 0.2681, 0.2024], ["Al", "3a", 0, 0, 0], ["Al", "3b", 0, 0, 0.5], ["O", "18f", 0.0273, 0.1809, 0.8911], ["O", "18f", 0.0284, 0.1955, 0.4033]], "relaxed_in": "r²SCAN", "starting_structure": "a calculated one from the Materials Project"}, "values": {"electron_frohlich_coupling": 3.39, "electron_polaron_binding_meV": 280, "electron_polaron_mass_m_e": 4.2, "hole_frohlich_coupling": 3.96, "hole_polaron_binding_meV": 331, "hole_polaron_mass_m_e": null, "mean_longitudinal_polar_phonon_meV": 79}, "ground_state": {"method": "r²SCAN", "program": "dft", "energy_above_hull_meV_per_atom": 59, "magnetic_order": "none"}, "notes_on_the_results": {"notes": ["ε∞ is 3.67 and ε₀ is 12.1, and 1/ε∞ − 1/ε₀, as a mean over directions, is 0.190. The longitudinal polar modes that screen most lie at about 78 meV.", "Electrons, at the zone-boundary point k = (0.5, 0.5, 0): the conductivity mass is 1.7, and α uses ⟨√m⟩² = 1.8. Summed over the polar modes, α is 3.39, and with a mean phonon of 79 meV the length √(ħ/2mω) is 5.1 Å. The polaron is bound by 280 meV, and its mass is 4.2. With the band's anisotropy, the coupling adds to the polaron's mass, to first order, as α = 4.05 would in a round band. By direction and band, the masses run from about 0.81 to 5.3 or more, so one mass stands for them only roughly. So heavy a carrier, with so short a length, may really be a small polaron, which this model doesn't describe. Another valley at a point near k = (0, 0, 0.15), 0.09 eV further from the gap, is left out.", "Holes, at the zone-boundary point k = (0.5, 0.5, 0): the conductivity mass is 2.5, and α uses ⟨√m⟩² = 2.5. Summed over the polar modes, α is 3.96, and with a mean phonon of 79 meV the length √(ħ/2mω) is 4.4 Å. The polaron is bound by 331 meV, and its mass is 8.0. With the band's anisotropy, the coupling adds to the polaron's mass, to first order, as α = 4.87 would in a round band. By direction and band, the masses run from about 1.0 to 7.9 or more, so one mass stands for them only roughly. So heavy a carrier, with so short a length, may really be a small polaron, which this model doesn't describe. The band is no ellipsoid, and by a rough estimate its warping could change the polaron's mass by over a fifth. So the polaron's mass counts as no value.", "Each band within 0.12 eV of an edge is calculated out to 0.4 Å⁻¹ from it, and interpolated smoothly between the calculated directions. The conductivity mass is from the carriers' mean squared speed in those bands, by Boltzmann's weights. Their kT is set to two fifths of the phonons' energy, so that a parabolic band's current would be carried at that energy.", "For the coupling and the range of masses, a band is taken as a parabola in each direction, which understates α and the polaron's mass where it flattens further out. Where it doesn't reach the phonons' energy, the parabola is fitted where it comes nearest to that, and is rough. In the coupling, a split-off band counts by its Boltzmann factor at 300 K, or is left out if it's over 0.04 eV away and flat in some direction. A polaron's mass is the conductivity mass times the factor that Feynman's whole solution gives for the ellipsoid that best fits its band.", "The remaining notes are on the crystal's structure and ground state.", "Another structure of this formula, one from the Materials Project in space group Cmc2_1, lies 43 meV per atom below the crystal."]}, "run_times": {"this_property": ["r²SCAN DFPT Γ-point phonons, permittivity and Born charges with their ground state (20 atoms, 54 k-points): 6.5 min on 16 vCPUs (Intel Xeon).", "r²SCAN single point with band energies (20 atoms, 54 k-points, bands at 189 k-points): 30 s on 16 vCPUs (Intel Xeon).", "r²SCAN single point with band energies, 4 runs (20 atoms, 54 k-points, bands at 7 k-points): 10 to 16 s each on 4 vCPUs (Intel Xeon), summing to 49 s.", "Together these used 1.9 vCPU-hours."]}}